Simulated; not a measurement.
{"formula": "WMnRh6", "space_group": "P4/mmm", "property": "magnetocrystalline anisotropy and orbital moments", "method": {"name": "r²SCAN with spin–orbit coupling, in the projected form, by second variation, summed by tetrahedra", "program": "dft", "known_error": "On 20 ferromagnetic metals in our tests, given their measured structures and orders, it had the measured easy direction for 16 and the anisotropy constant within a factor of two for 10, but another order can reverse its sign. r²SCAN has no unique form for spins that can tilt. On 60 random magnets with small cells, in the DFT code but with smearing, older PAW data and coarser k-meshes, the spin–orbit part in its multicollinear form, which we trust less, differed from the projected form's by a median of 21%, and had the other sign for 6. In the projected form, second variation came within 10% of self-consistent runs for 56 of the 58 of those that had both."}, "notes": ["The anisotropy field is 2K/M, the magnetic hardness is √(K/μ₀M²), and the bound on the energy product is for a coercivity as large as that field.", "With so heavy an element, second variation can be a third off a self-consistent result.", "The anisotropy is for 0 K, and includes the dipolar energy. We haven't tested the orbital moments against measurements.", "An element's sites are numbered as they come in the structure.", "The remaining notes are on the crystal's structure and ground state.", "r²SCAN can give a metal moments that are too large, or that the real one lacks, and can choose the wrong order."], "values": {"anisotropy_constant_MJ_per_m3": 1.4, "anisotropy_energy_meV_per_magnetic_atom": 0.97, "easy_axis": "c", "direction_is_clear_of_the_k_point_error": true, "anisotropy_field_T": 8.9, "magnetic_hardness_parameter": 3.35, "bound_on_the_energy_product_kJ_per_m3": 31, "spin_magnetisation_T": 0.39, "orbital_moments_μB": {"spins along c": {"W": -0.001, "Mn": 0.035, "Rh1": 0.015}, "spins along a": {"W": -0.008, "Mn": 0.029, "Rh1": 0.014}}}, "structure": {"cell": {"a": 5.406, "c": 3.814}, "sites": [["W", "1a", 0, 0, 0], ["Mn", "1c", 0.5, 0.5, 0], ["Rh", "2f", 0, 0.5, 0], ["Rh", "4k", 0.2466, 0.2466, 0.5]], "relaxed_in": "r²SCAN", "starting_structure": "a calculated one from the Alexandria database"}, "ground_state": {"method": "r²SCAN", "program": "dft", "energy_above_hull_meV_per_atom": 0, "magnetic_order": "ferromagnetic"}, "notes_on_the_results": {"notes": ["Spin–orbit coupling is added to the collinear state by second variation. In r²SCAN the spin moments within atomic spheres are Mn 3.88, Rh1 −0.05 μB.", "The easy axis is c. Spins at right angles to it, along a, cost 0.97 meV per magnetic atom more, so K = 1.40 MJ/m³, to within about 0.07 from the k-points and how they are summed.", "In meV per magnetic atom, the energy along a less that along c is made of +0.92 from spin–orbit coupling in second variation with smearing, +0.02 from removing the smearing and +0.03 from the dipolar fields between the atoms (without a sample's shape). Half the change in each element's spin–orbit energy is W +0.87, Mn +0.02, Rh +0.02. That splits what two elements cause together equally between them, and would add up to the first part if second order were exact.", "Orbital moments are means over a site's atoms, projected on orthogonalised (Löwdin) atomic orbitals, in second variation, and positive where parallel to the atom's spin.", "The dipolar part is summed over the spin density of the run without spin–orbit coupling. It leaves out each atom's field on itself, taking an atom to be all the points that lie nearest to it.", "In its projected form, r²SCAN sees the spin density only along the direction that is being tested, so a tilt of the spins away from that direction has no exchange field.", "The finest k-mesh has 3,456 points. The directions' energies are summed on it by tetrahedra, which have no smearing but converge more slowly with the k-mesh. The density, the spin and orbital moments and the elements' shares have a Gaussian smearing of 0.1 eV. The PAW data and the cutoff, of 528 eV, are the defaults of the DFT code."]}, "run_times": {"this_property": ["r²SCAN single point (8 atoms, 432 k-points, spin-polarised): 18 s on 4 vCPUs (Intel Xeon).", "NumPy and SciPy, dipolar sum over the spin density: 4 s on 4 vCPUs (Intel Xeon).", "r²SCAN single point with force-theorem magnetic anisotropy, continued from the converged state (8 atoms, 432 k-points, 3,456-point k-mesh for the non-self-consistent bands, spin-polarised): 3.0 min on 4 vCPUs (Intel Xeon).", "Together these used 13 vCPU-minutes."]}}